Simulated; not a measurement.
{"formula": "Bi4V2O11", "space_group": "P2_1", "property": "Bader charges", "method": {"name": "r²SCAN, with Bader's analysis of the density", "program": "our DFT code", "known_error": "In our tests on over 100 crystals, our DFT code's and VASP's mean charges of an element differed by 0.01 e in the median, and by about 0.3 e at most, in perchlorates, where our DFT code's match a calculation with all the electrons."}, "notes": ["Sites are numbered by element in the order of the structure's list, and are given only where an element's atoms differ by 0.05 e or more.", "A Bader charge is not an oxidation state: in a salt it's usually smaller, and in an alloy it also counts how the atoms share the space.", "Our own script averages the atoms' charges, and gives any maximum of the density on a bond between two like atoms of a non-metal or metalloid to those atoms.", "The values leave out spin–orbit coupling."], "caution": "The crystal's structure or ground state is in some doubt; see the notes after the results.", "structure": {"cell": {"a": 6.972, "b": 9.634, "c": 8.736, "beta": 101.51}, "sites": [["Bi", "2a", 0.0455, 0, 0.3201], ["Bi", "2a", 0.2067, 0.8703, 0.7497], ["Bi", "2a", 0.2935, 0.6402, 0.4564], ["Bi", "2a", 0.4469, 0.6219, 0.0045], ["V", "2a", 0.0514, 0.2229, 0.9678], ["V", "2a", 0.2619, 0.2318, 0.5887], ["O", "2a", 0.0202, 0.273, 0.1505], ["O", "2a", 0.0605, 0.1244, 0.5672], ["O", "2a", 0.1105, 0.3623, 0.8656], ["O", "2a", 0.1613, 0.6547, 0.1288], ["O", "2a", 0.177, 0.4015, 0.5652], ["O", "2a", 0.2318, 0.0977, 0.9918], ["O", "2a", 0.2522, 0.6563, 0.6954], ["O", "2a", 0.2438, 0.8541, 0.4588], ["O", "2a", 0.3731, 0.1904, 0.4407], ["O", "2a", 0.438, 0.8308, 0.9384], ["O", "2a", 0.4313, 0.1835, 0.7509]], "relaxed_in": "r²SCAN", "starting_structure": "a calculated one from the Alexandria database"}, "values": {"mean_charges_e": {"Bi": 1.99, "V": 2.25, "O": -1.13}, "charges_of_unlike_sites_e": {"Bi1": 2.02, "Bi2": 1.93, "Bi3": 2.0, "Bi4": 2.01, "O1": -1.12, "O2": -1.13, "O3": -1.1, "O4": -1.07, "O5": -1.13, "O6": -1.12, "O7": -1.23, "O8": -1.24, "O9": -1.03, "O10": -1.2, "O11": -1.12}, "mean_basin_volumes_Å3": {"Bi": 20.9, "V": 7.6, "O": 16.5}}, "ground_state": {"method": "r²SCAN", "program": "our DFT code", "energy_above_hull_meV_per_atom": 58, "magnetic_order": "none"}, "notes_on_the_results": {"notes": ["The basins leave out 2% of the cell, where the density is under 0.001 electrons per bohr³.", "The remaining notes are on the crystal's structure and ground state.", "Such an estimate is often off by about 10 meV per atom. The estimate rests on a structure that a learned potential relaxed, and DFT didn't.", "Another structure of this formula, one from the Materials Project in space group P2_1/c, lies 52 meV per atom below the crystal.", "Without spin–orbit coupling, a wide gap in r²SCAN of an oxide of Bi is typically within about 10% of the measured edge of absorption."]}, "run_times": {"this_property": ["Our DFT code, r²SCAN single point with Bader charges (34 atoms, 72 k-points): 45 s on 16 vCPUs (Intel Xeon)."]}}